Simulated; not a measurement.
{"film": "amorphous In–Ga–Zn oxide (In:Ga:Zn = 3:1:2)", "defect": "an oxygen vacancy", "method": "Plane-wave PAW DFT in VASP 6.6.1, with the potentials In_d, Ga_d_GW, Zn, O and H, at 450 eV, in a periodic amorphous cell of about 72 metal atoms, made self-consistent at the one k-point (¼, ¼, ¼). Each run begins with a rough one in PBEsol, which in a charged cell gives a BRMIX warning, as it starts from neutral atoms. Every run is a single point at a structure that r²SCAN relaxed in our DFT code, in a cell that a learned potential had quenched. A defect's structure is a minimum from a search about one site. It needn't be the lowest there, nor its charge the stable one. The cell has one defect for about 100 O, and a uniform background cancels any charge. Its O are matched to the perfect film's by the least movement, which also names any vacant site, and a distance from the defect is from the nearest of that site and its H. r²SCAN and LAK are meta-GGAs, and HSE06 is a screened hybrid. A shift is a core electron's binding energy, as XPS sees it, less its element's mean in the perfect cell. An initial-state shift has no hole, and is that of the depth of r²SCAN's 1s level, for the metals too. A shift with the hole comes from the cost in total energy of taking an electron from one atom's O 1s, In 3d, Ga 2p or Zn 2p shell and out of the cell, while the valence electrons relax, without spin, and the atoms and the other core electrons are held. That cost less the 1s level's depth is set against its mean over eight O, or two atoms of that metal, drawn at random from the perfect cell, and the difference is added to the initial-state shift. A defect's cell is aligned with the perfect one on the levels of the half of the atoms that lie furthest from the defect. The atoms described are any hydroxyl's O, the nearest metal to any H on metal and, where electrons are trapped, the nearby metal or pair of metals whose spheres gain most s electrons in r²SCAN. Beside an H, those must also match the metals that hold the electrons in our DFT code. If that leaves no O or no metal, the most changed one is added, which is that within 4 Å whose 1s level the defect moves most, up or down. In, Ga and Zn count as bonded to O within 2.65, 2.35 and 2.5 Å, and to H within 2.45, 2.2 and 2.25, and H to O within 1.3.", "film's_making": "The film is modelled by 7 cubic, periodic and stoichiometric cells of 168 atoms, with no surface and no hydrogen of their own. A learned potential cooled each from a melt, at 10 K/ps from 1,900 to 700 K, at no pressure. 1 more of this film's cells was dropped for beginning to crystallise. r²SCAN relaxed the cells to zero pressure, though a cube keeps a shear stress of about 1 GPa, and aged them: it put a vacancy (neutral, and +2) or a proton at each O, or a hydride beside each metal atom, relaxed, undid that and relaxed again, and kept any form that was over 0.04 eV lower with no O–O or metal–metal bond. A wider search can still find lower ones. A sputtered or ALD film isn't made so, and its structure may differ.", "known_errors": "An initial-state shift can have the wrong sign beside a defect: in our first 450 or so defects, r²SCAN's hole added 0.4 to 1.0 eV at a hydroxyl, and took 0.3 to 1.0 eV from a metal with trapped electrons, 0.2 ± 0.1 from a hydride's metal and 0.1 ± 0.2 from an O beside a vacancy. Beside a charged defect that was alone, with no free carriers, the shifts would be roughly 0.2 eV higher for each positive charge and lower for each negative one, which can be 100% of them, and that isn't added. The few drawn atoms leave the zero of the shifts with a hole unsure by about 0.04 eV, or 8% of a shift of 0.5 eV. In five defects' cells, a cutoff of 600 eV or four k-points moved r²SCAN's shifts by at most 0.01 eV, or 2% of their mean size. Between gases, such shifts were within about 5% of those of PySCF with all electrons, though each metal had only two or three gases. No larger cell was tried, and no second code has repeated a film.", "lab_check": "Against hydroxyls' measured O 1s shifts in eight crystalline hydroxides and oxyhydroxides, r²SCAN's were 14% (0.16 eV) off on average, mostly too small, which passes our bar of 25%. LAK's and HSE06's were 12% off. In amorphous InGaZnO₄, ZnGa₂O₄ and ZnAl₂O₄, seven separations of O 1s from a metal's line, less the same in that metal's own oxide, were 92% (0.23 eV) off in r²SCAN, which misses that bar, though the sources themselves scatter by 0.1 to 0.3 eV. The shifts of metal–metal bonds in GaSe and InSe had the right sign and were 33% too small, but are too few for a test. No shift at a vacancy or a hydride was checked.", "series": "XPS shifts: oxygen vacancies in amorphous In–Ga–Zn oxide (In:Ga:Zn = 3:1:2)", "cell": {"name": "cell 5, site 86", "atoms_with_no_defect": "In36 Ga12 Zn24 O96", "side_Å": 13.01, "film's_density_g/cm³": 6.19}, "charge": "+2", "metals_about_the_vacant_site_in_the_perfect_film": "In4", "atoms_within_4_Å_of_the_defect_or_described_below,_by_their_numbers_in_this_cell,_xyz_in_Å": "the vacant site: 0.00 0.00 0.00; In 10: 0.52 -0.07 -1.93; O 122: -1.20 0.10 1.85; In 2: -1.91 1.22 0.28; In 32: 0.10 -1.52 1.87; O 110: -1.46 0.89 -1.70; In 21: 1.95 1.28 0.74; O 151: 0.05 2.36 1.04; O 94: 1.77 1.50 -1.33; O 119: 1.71 -0.17 2.19; O 166: -0.15 -1.99 -2.17; O 105: -0.96 -2.84 0.70; O 97: 1.65 -2.65 0.12; Ga 38: 0.04 -3.22 -0.82; O 107: 2.58 -1.03 -2.29; In 29: -0.56 1.69 3.15; O 83: 3.77 -0.07 0.03; O 153: -3.91 0.42 0.49", "about_this_form": ["The film doesn't go back once this defect is undone, so its changes include a lasting rearrangement."], "atoms": [{"line": "O 1s of atom 94", "is": "the most changed O within 4 Å", "neighbours_(and_how_many_O_each_metal_has)": "Zn at 2.02 Å (4 O), Zn at 2.02 Å (4 O), In at 2.08 Å (5 O), In at 2.10 Å (5 O)", "from_the_defect_Å": 2.67, "in_the_perfect_film": "Zn at 1.97 Å (4 O), Zn at 1.99 Å (4 O), In at 2.14 Å (6 O), In at 2.21 Å (5 O)", "moved_from_there_Å": 0.18, "initial-state_shift_in_r²SCAN_eV": 0.98, "of_which_the_change_from_the_perfect_film_eV": 0.65, "shift_with_the_hole_eV": {"r²SCAN": 0.82, "LAK": 0.82, "HSE06": 0.89}}, {"line": "In 3d of atom 10", "is": "the most changed metal within 4 Å", "neighbours": "O at 2.04, 2.05, 2.10, 2.21 and 2.30 Å; nearest metal In at 3.06 Å", "from_the_defect_Å": 2.0, "in_the_perfect_film": "O at 2.02, 2.08, 2.08, 2.14 and 2.21 Å; nearest metal Zn at 2.97 Å", "moved_from_there_Å": 0.4, "initial-state_shift_in_r²SCAN_eV": 0.4, "of_which_the_change_from_the_perfect_film_eV": 0.61, "shift_with_the_hole_eV": {"r²SCAN": 0.35, "LAK": 0.37, "HSE06": 0.42}}], "other_atoms_within_4_Å": {"columns": "the atom (and its neighbours), its distance from the defect in Å, its initial-state shift in r²SCAN, and the change in that from the perfect film, in eV", "rows": ["O 122 (In3, was In3Ga) 2.21 0.01 -0.60", "In 2 (5 O, was 6 O) 2.29 0.18 -0.15", "In 32 (5 O) 2.41 0.31 -0.10", "O 110 (In3, was In2Zn) 2.41 0.34 0.23", "In 21 (5 O, was 6 O) 2.45 0.54 0.32", "O 151 (In4) 2.58 0.51 -0.07", "O 119 (In2Ga) 2.78 0.51 0.05", "O 166 (In2Ga) 2.95 -0.01 0.35", "O 105 (In2Ga) 3.08 0.13 0.04", "O 97 (In2GaZn, was InGaZn) 3.13 0.19 0.34", "Ga 38 (4 O) 3.33 0.06 0.13", "O 107 (In2Zn2) 3.60 0.12 -0.09", "In 29 (5 O) 3.62 -0.08 -0.32", "O 83 (In3Zn) 3.77 -0.02 -0.04", "O 153 (In2GaZn) 3.97 0.03 -0.03"]}, "initial-state_shifts_in_r²SCAN_of_the_cell's_95_O": {"mean_change_from_the_perfect_film_of_the_11_within_4_Å_eV": 0.08, "greatest_eV": {"here": 0.98, "at_the_same_sites_in_the_perfect_film": 0.76}, "number_over_+0.8_eV": {"here": 2, "at_the_same_sites_in_the_perfect_film": 0}}, "rough_addition_to_the_shifts_beside_the_defect_if_it_were_alone,_with_no_background_or_free_carriers,_as_a_point_charge_in_the_film's_calculated_static_permittivity_eV": 0.37, "mean_seconds_for_one_hole_on_16_vCPUs,_with_the_last_two_starting_from_r²SCAN's_orbitals": {"the start in PBEsol": 218, "r²SCAN": 450, "LAK": 532, "HSE06": 2628}, "run_times": ["r²SCAN ground state, with core levels and field gradients, in VASP, 2 runs (167 to 168 atoms): 614 to 627 s each on 16 vCPUs (AMD EPYC).", "single points with a core hole in r²SCAN, then LAK, then HSE06, in VASP, 2 runs (167 atoms): 3,702 to 3,956 s each on 16 vCPUs (Intel Xeon).", "LAK ground state, with core levels and field gradients, in VASP (167 atoms): 776 s on 16 vCPUs (AMD EPYC).", "HSE06 ground state, with core levels and field gradients, in VASP (167 atoms): 3,532 s on 16 vCPUs (AMD EPYC)."]}